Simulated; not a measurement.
{"formula": "Cu2O3", "space_group": "Fdd2", "property": "point defect", "of": {"defect": "interstitial Cu"}, "method": {"name": "r²SCAN supercell at one k-point, searched from several starting structures in PBEsol, relaxed in VASP, given its energies by single points in our DFT code, corrected for its size, and set against HSE06's band edges", "program": "VASP 6.6.1 for the supercells' structures, with our DFT code for their energies, our DFT code for the band edges and the permittivity, and pydefect 0.10.1 for the correction", "known_error": "This sort of defect wasn't checked systematically, but donors' levels deeper than 0.1 eV were 0.4 eV from measured ones on average, and anion vacancies' 0.6 eV; formation energies were 0.5 eV off for Schottky and Frenkel pairs, nearly all in halides, and a like calculation of neutral oxygen vacancies was 0.8 eV off. All those tests but the oxygen vacancies' had VASP's energies for the supercells, and not our DFT code's. The cells weren't relaxed again in our DFT code, which would usually change the energies only slightly. A capture's relaxation and emission peak are more sensitive to that."}, "notes": ["Charges from +3 to +1 were calculated, in a supercell of 80 atoms whose images lie 9.6 Å apart. There, at one mean-value k-point, away from Γ, VASP relaxed eight defect structures with PBEsol, and then, with r²SCAN, the best at each charge that the defect held. A relaxation stops, often at its first step in the second functional, once it is predicted to gain under 4 meV more in the first or 8 meV in the second, and that gain is counted. One that runs out of steps may have up to 50 meV left. The size correction (after Kumagai and Oba) uses a static permittivity of 11.3 to 17.8 by axis, from our DFT code's perturbation theory with r²SCAN. That functional gives this crystal a direct gap of only 0.42 eV, so the permittivity is a rough one, from a coarse k-mesh that avoids the points of high symmetry.", "Where Cu has a partly filled d or f shell, its levels are less sure, since r²SCAN misplaces such a shell."], "caution": "Some of these results are doubtful; see the notes after them.", "values": {"host_band_gap_eV": 1.54, "stable_charges": [3, 2, 1], "further_charges_may_be_stable": true, "transition_levels": [{"charges": "+3/+2", "above_valence_band_eV": 0.59, "below_conduction_band_eV": 0.96}, {"charges": "+2/+1", "above_valence_band_eV": null, "below_conduction_band_eV": null}], "formation_energy_with_fermi_level_at_valence_band_top_eV": {"+3": -1.92, "+2": -1.33, "+1": null}, "formation_energy_with_fermi_level_in_mid_gap_eV": 0.21, "growth_for_these_energies": {"chemical_potentials_from_elements_at_0_K_eV": {"Cu": -1.56}, "in_equilibrium_with": ["the phases into which the crystal would decompose, in its place", "solid Cu₃O₄ (structure by analogy)"]}, "unpaired_electrons": {"+3": 0, "+2": 1}, "capture_of_a_carrier": {"charge_before": 3, "captures": "electron", "zero_phonon_line_eV": 0.96, "relaxation_energy_eV": 0.05, "mean_phonon_energy_meV": null, "huang_rhys_factor": null, "classical_barrier_to_nonradiative_capture_eV": null, "emission_peak_if_radiative_eV": 0.91, "emission_width_at_300_K_eV": 0.12}}, "structure": {"cell": {"a": 9.577, "b": 11.875, "c": 3.446}, "sites": [["Cu", "16b", 0.1165, 0.2031, 0], ["O", "8a", 0, 0, 0.0763], ["O", "16b", 0.018, 0.3318, 0.1223]], "relaxed_in": "r²SCAN", "starting_structure": "a calculated one from the Alexandria database"}, "ground_state": {"method": "r²SCAN", "program": "our DFT code", "energy_above_hull_meV_per_atom": 73, "magnetic_order": "none"}, "notes_on_the_results": {"notes": ["Aligned by the mean electrostatic potential, HSE06's valence-band top lies 0.88 eV below r²SCAN's, and its conduction-band bottom 0.31 eV above r²SCAN's, whose gap is 0.36 eV with the supercell's settings. Unless it is said below, a deep level stays put while those edges move, so its depth changes by that edge's shift.", "The formation energies and levels are from single points in our DFT code with r²SCAN, at the same k-point, on the structures that VASP relaxed: the perfect cell's and the defect's at charges of +3 and +2. The elements' energies are our DFT code's too, as the chemical potentials are. The structures, the spins, the orbitals that decide which states count, the band masses and the relaxation that follows a capture are VASP's. So are r²SCAN's own gap and band edges above.", "The level (+2/+1) isn't given: a further electron may well be held like the one before it, but this method can't show how deeply. It isn't known whether the defect can turn negative.", "At a charge of +3, it has 4 O at 1.85 to 1.98 Å, and one Cu atom has moved 1.1 Å away from it. At a charge of +2, with one unpaired electron and 41% of the atoms' spin on one Cu, it has 4 O at 1.87 to 2.00 Å, and one Cu atom has moved 1.1 Å away from it.", "By these energies the crystal can't form from O₂ at 1000 K and 1 bar (−1.10 eV for O), so, of the growths that its competing phases allow, the one that needs the least of that gas is taken, whether or not it is the best. These energies put the crystal 71 meV per atom above its competing phases of other formulas, so it is taken as level with them, which narrows the chemical potentials' range or fixes them. From its element at 0 K, whatever else that would form, it costs 1.56 eV less.", "At a charge of +3 the defect can capture an electron from the conduction-band bottom, which frees 0.96 eV. The atoms then move, by 0.6 amu^½ Å in mass-weighted distance, and give 0.05 eV to phonons, so the emission peaks at 0.91 eV. They relax too little within the cell for the phonons' energy to be told from noise, but by a classical estimate the band is 0.12 eV wide at half its height at 300 K. As it came, that energy is 46 meV, for a Huang–Rhys factor of 1.0, which is only for information. The two states' parabolas cross 4.4 eV up, which is the classical barrier to capture without light. Any error in HSE06's gap passes into these energies. This isn't the light of a transition within Cu's own d or f shells, which wasn't calculated. With so little relaxation the barrier can't be told from noise either. In our tests in GaN, this method's emission peaks were 0.15 to 0.9 eV too low.", "Whether a charge more negative than +1 is stable isn't known, since that turns on an energy that this method can't give.", "These numbers aren't settled, and are only for information. With the Fermi level at the valence-band top, the formation energy came out at −0.04 eV or less at a charge of +1 and 1.44 eV or less at 0. A bound isn't a run's energy, but that of the next charge with a weakly bound carrier added.", "With the Fermi level less than 0.67 eV above the valence-band top its energy is below zero, so it would form until it had pushed the Fermi level back. No growth is in equilibrium with so unstable a crystal. Its own atoms' chemical potentials are on average 0.07 eV higher than those that are used, and one element's may be many times that, which would shift the formation energies, but not the levels.", "The level (+3/+2) lies inside r²SCAN's own valence band, and would leave the gap if it moved with that edge to HSE06's. No charge more positive than +3 was calculated, though it may reach one, so a level may be missing, and the formation energy too high. Each charge's spin was chosen at a k-point that splits degenerate levels, and in PBEsol unless another came close there, so a higher one may be the true one. Only its likeliest places were calculated, so a lower one may have been missed. Only the nearest neighbours are listed, so longer bonds may be left out.", "The remaining notes are on the crystal's structure and ground state.", "In r²SCAN, a gap as narrow as this crystal's is often half the real one, or less."]}, "run_times": {"this_property": ["Our DFT code, r²SCAN single point (10 atoms, 160 k-points): 12 s on 4 vCPUs (Intel Xeon).", "Our DFT code, HSE06 single point with band energies (10 atoms, 192 k-points, bands at 3 k-points): 3.2 min on 16 vCPUs (Intel Xeon).", "Our DFT code, r²SCAN single point with band energies (10 atoms, 192 k-points, bands at 4 k-points): 13 s on 4 vCPUs (Intel Xeon).", "Our DFT code, r²SCAN DFPT permittivity and Born charges with their ground state (10 atoms, 81 k-points): 12 min on 4 vCPUs (Intel Xeon).", "Our DFT code, r²SCAN DFPT Γ-point phonons with their ground state (10 atoms, 81 k-points): 15 min on 16 vCPUs (AMD EPYC).", "pydefect, finite-size charge corrections, 12 runs: 1 to 3 s each on 4 vCPUs, summing to 29 s.", "Our DFT code, r²SCAN single point, 3 runs (1 k-point): from 31 s (81 atoms, charged cell) to 2.1 min (81 atoms, spin-polarised, charged cell) on 4 vCPUs (Intel Xeon), summing to 3.8 min.", "Its runs, timed or not, include those on the perfect crystal, and any on an element, but not those behind its hull of competing phases."]}}